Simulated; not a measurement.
{"film": "amorphous In–Zn oxide (In:Zn = 1:2)", "defect": "an oxygen vacancy", "method": "Plane-wave PAW DFT in VASP 6.6.1, with the potentials In_d, Ga_d_GW, Zn, O and H, at 450 eV, in a periodic amorphous cell of about 72 metal atoms, made self-consistent at the one k-point (¼, ¼, ¼). Each run begins with a rough one in PBEsol, which in a charged cell gives a BRMIX warning, as it starts from neutral atoms. Every run is a single point at a structure that r²SCAN relaxed in our DFT code, in a cell that a learned potential had quenched. A defect's structure is a minimum from a search about one site. It needn't be the lowest there, nor its charge the stable one. The cell has one defect for about 100 O, and a uniform background cancels any charge. Its O are matched to the perfect film's by the least movement, which also names any vacant site, and a distance from the defect is from the nearest of that site and its H. r²SCAN and LAK are meta-GGAs, and HSE06 is a screened hybrid. A quadrupole coupling, as NMR sees it, is C_Q = eQV_zz/h, where V_zz is the largest principal value in size of the electric field gradient at the nucleus, with the atoms at rest and no spin. η is that tensor's asymmetry, from 0 to 1, and near 1 the sign of C_Q means little. Q is 2.85783 for ²H, −25.58 for ¹⁷O, 772 for ¹¹⁵In, 107 for ⁷¹Ga and 122 for ⁶⁷Zn, in mb (Pyykkö, Mol. Phys. 116, 1328, 2018), the last good to 8%. The cores are frozen, so their polarisation is left out. The atoms described are any H, any hydroxyl's O, the nearest metal to any H on metal and, where electrons are trapped, the nearby metal or pair of metals whose spheres gain most s electrons in r²SCAN. Beside an H, those must also match the metals that hold the electrons in our DFT code. If that leaves no O or no metal, the most changed one is added, which is that within 4 Å whose 1s level the defect moves most, up or down. In, Ga and Zn count as bonded to O within 2.65, 2.35 and 2.5 Å, and to H within 2.45, 2.2 and 2.25, and H to O within 1.3.", "film's_making": "The film is modelled by 7 cubic, periodic and stoichiometric cells of 156 atoms, with no surface and no hydrogen of their own. A learned potential cooled each from a melt, at 10 K/ps from 1,900 to 700 K, at no pressure. 1 more of this film's cells was dropped for beginning to crystallise. r²SCAN relaxed the cells to zero pressure, though a cube keeps a shear stress of about 1 GPa, and aged them: it put a vacancy (neutral, and +2) or a proton at each O, or a hydride beside each metal atom, relaxed, undid that and relaxed again, and kept any form that was over 0.04 eV lower with no O–O or metal–metal bond. A wider search can still find lower ones. A sputtered or ALD film isn't made so, and its structure may differ.", "known_errors": "Against PySCF's r²SCAN with all electrons in 11 small molecules, the gradients at In, Ga and Zn were on average 10 to 12% too small with the usual potentials, and 2 to 4% with semicore ones, which free the next s and p shells. With either they were about 4% too small at O, and 3% too large at H. In four cells of amorphous InGaZnO₄, semicore potentials raised In's by 10%, Ga's by 9% and Zn's by 4%. No value here is corrected for that. In five defects' cells with the usual potentials, a cutoff of 600 eV or four k-points moved an element's in r²SCAN by under 1% on average. No larger cell was tried, and no second code has repeated a film.", "lab_check": "Against seven measured couplings of Zn, Ga and O in crystalline oxides and hydroxides, r²SCAN's median miss was 20%, which misses our bar of 15%, LAK's 20% and HSE06's 18%. r²SCAN's were 20 to 26% too small at three Ga, 43% at the one Zn, and up to 17% too large at three O. With semicore potentials, which we tried afterwards, its median miss was 18%. We found none at In or H, or in a film.", "series": "Quadrupole couplings: oxygen vacancies in amorphous In–Zn oxide (In:Zn = 1:2)", "cell": {"name": "cell 6, site 146", "atoms_with_no_defect": "In24 Zn48 O84", "side_Å": 12.61, "film's_density_g/cm³": 6.17}, "charge": "+2", "metals_about_the_vacant_site_in_the_perfect_film": "In2Zn2", "atoms_within_4_Å_of_the_defect_or_described_below,_by_their_numbers_in_this_cell,_xyz_in_Å": "the vacant site: 0.00 0.00 0.00; Zn 60: -1.28 0.77 -1.55; O 93: -0.45 2.48 -0.91; Zn 31: 0.78 -2.29 1.21; O 128: -2.59 0.93 -0.07; O 115: -1.44 -1.23 -2.04; In 4: -2.26 -0.30 1.60; O 136: 1.68 -0.76 2.13; In 19: 1.66 2.32 -0.83; O 92: -1.25 -2.10 1.75; Zn 71: 0.22 -2.21 -2.14; O 111: -0.99 0.91 2.83; O 103: 0.26 -3.14 -0.42; In 14: 1.14 1.07 2.85; O 75: 3.25 1.02 0.06; O 143: 1.57 2.77 1.22; O 86: 1.86 1.29 -2.66; Zn 55: 3.30 -0.65 0.96; O 138: 2.18 -1.99 -2.42; O 81: -1.56 1.02 -3.45; In 15: -2.43 3.10 0.33; O 90: 2.89 -2.59 0.81", "about_this_form": ["A wider search in r²SCAN has since found a lower form at this site and charge."], "nuclei": [{"nucleus": "¹⁷O of atom 93", "is": "the most changed O within 4 Å", "neighbours_(and_how_many_O_each_metal_has)": "Zn at 2.00 Å (4 O), In at 2.12 Å (5 O), In at 2.17 Å (5 O), In at 2.42 Å (6 O)", "from_the_defect_Å": 2.68, "in_the_perfect_film": "In at 2.07 Å (5 O), In at 2.16 Å (5 O), In at 2.19 Å (6 O)", "moved_from_there_Å": 0.65, "in_the_perfect_film_in_r²SCAN": {"C_Q_MHz": 4.61, "η": 0.32}, "C_Q_MHz": {"r²SCAN": 2.67, "LAK": -2.66, "HSE06": 2.8}, "η": {"r²SCAN": 0.97, "LAK": 0.92, "HSE06": 0.88}}, {"nucleus": "¹¹⁵In of atom 19", "is": "the most changed metal within 4 Å", "neighbours": "O at 2.10, 2.10, 2.12, 2.23 and 2.24 Å; nearest metal Zn at 2.98 Å", "from_the_defect_Å": 2.97, "in_the_perfect_film": "O at 2.10, 2.10, 2.12, 2.16 and 2.26 Å; nearest metal Zn at 2.99 Å", "moved_from_there_Å": 0.84, "in_the_perfect_film_in_r²SCAN": {"C_Q_MHz": -180, "η": 0.49}, "C_Q_MHz": {"r²SCAN": 315, "LAK": 311, "HSE06": 332}, "η": {"r²SCAN": 0.65, "LAK": 0.65, "HSE06": 0.66}}], "other_atoms_within_4_Å": {"columns": "the atom (and its neighbours), its distance from the defect in Å, C_Q in MHz in the perfect film in r²SCAN, the same here in r²SCAN, LAK and HSE06, and η here in r²SCAN", "rows": ["Zn 60 (4 O) 2.15 21.3 35.0 35.6 35.0 0.32", "Zn 31 (5 O, was 4 O) 2.70 -18.7 -22.0 -22.4 -22.9 0.94", "O 128 (In2Zn2) 2.76 2.00 -1.69 -1.64 -1.83 0.48", "O 115 (Zn4) 2.78 -3.83 3.50 3.46 3.52 0.73", "In 4 (5 O) 2.79 -146 -128 -127 -135 0.78", "O 136 (InZn3) 2.82 -2.08 -2.34 -2.22 -2.50 0.95", "O 92 (InZn3) 3.00 -3.28 -3.52 -3.29 -3.77 0.50", "Zn 71 (4 O) 3.08 17.4 -17.0 -17.2 -18.1 0.84", "O 111 (In3) 3.13 3.50 4.60 4.25 4.90 0.62", "O 103 (InZn3) 3.18 -3.17 -2.81 -2.68 -2.94 0.80", "In 14 (6 O) 3.25 160 282 279 295 0.51", "O 75 (InZn3) 3.40 -2.12 -3.00 -2.82 -3.17 0.38", "O 143 (In3Zn) 3.41 -1.92 2.22 2.09 2.39 0.64", "O 86 (InZn2) 3.49 3.56 2.79 2.60 2.94 0.43", "Zn 55 (4 O) 3.50 24.8 25.3 25.7 25.9 0.60", "O 138 (InZn3) 3.82 -1.05 -1.30 -1.31 -1.35 0.17", "O 81 (InZn3) 3.92 -2.67 -2.68 -2.50 -2.87 0.32", "In 15 (6 O) 3.96 -148 149 147 159 0.56", "O 90 (InZn4, was InZn3) 3.97 -1.62 -1.37 -1.25 -1.52 0.50"]}, "run_times": ["r²SCAN ground state, with core levels and field gradients, in VASP, 2 runs (155 to 156 atoms): 397 to 451 s each on 16 vCPUs (AMD EPYC, Intel Xeon).", "LAK ground state, with core levels and field gradients, in VASP (155 atoms): 626 s on 16 vCPUs (AMD EPYC).", "HSE06 ground state, with core levels and field gradients, in VASP (155 atoms): 2,039 s on 16 vCPUs (Intel Xeon)."]}